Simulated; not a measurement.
{"series": "Guests making the same hops into vacancies of amorphous Ti₄₂C₁₇N₄₁, in which only the guest changes", "guest": "Ag", "host": "amorphous Ti₄₂C₁₇N₄₁", "what": "One Ag atom on a site of Ti, hopping into a vacancy of that site's element beside it. A real glass needn't diffuse by vacancies, which can close up, above all when it's warm.", "method": "Plane-wave PAW DFT in our DFT code, in neutral cells at the host's own lattice, with a Gaussian smearing of 0.1 eV and no vibrational terms. r²SCAN relaxed the atoms to about 0.025 eV/Å, and ran climbing-image elastic bands to 0.06, at the one k-point (¼, ¼, ¼) and without the program's default test that a top has only one unstable direction. Its energies are single points with a search for lower electronic states, on a shifted 2×2×2 mesh, with a smooth cutoff centred on 510 eV, and are extrapolated to no smearing. PBEsol and RPBE have the same structures, scaled to the host's volume in that functional, with no relaxation or search of their own, so a very low barrier can come out negative. They start from r²SCAN's state, or for a foreign guest from V to Ni afresh, with a moment on it.", "search": "The learned potential PET-MAD-S 1.6 tried 24 random vacancies, each with up to three of its nearest like atoms. 22 stayed open at both ends of a hop with a barrier, and each took its easiest such hop. r²SCAN ran 12 of them for the host's own atom, and these are among those that it confirmed. So they aren't a fair sample of all its sites, and probably favour that atom over a guest. A guest starts from that atom's band. The potential also relaxed three bowed paths for it, and r²SCAN ran the lowest that went another way, if that was about as low. Other neighbours' hops, and the vacancy's way back round the guest, weren't tried.", "definitions": "The substitution energy is that of exchanging a host atom for the guest, with both elements as reservoirs. It and the binding count from any lower state to which the host relaxed once its atom was put back (host_settled_by_eV). A vacancy's formation energy is against its own element too. The binding is positive where the guest makes the vacancy cheaper to form. The barrier is the path's top over its start. The activation over the host's own atom is the guest's barrier, less that atom's on the same hop and less the binding. An element's reference is its crystal, relaxed in each functional: face-centred cubic Ag; hexagonal close-packed Ti. A rate is (kT/h) exp(−barrier/kT), with that prefactor assumed, for a guest that is already at the start. It ignores the hop back, and so is no rate of diffusion. Neighbours lie within 0.45 Å of the sum of the two covalent radii. Charges and volumes are Bader's, and are null where the program warned of unstable basins at or beside the guest, and for Be, whose charges proved erratic. Moments are Hirshfeld's, and in a host that is otherwise no magnet a small one on the cell alone may be an artefact. atoms_near lists those within 3.6 Å of the guest, by their x, y and z from it in Å. band is at the one k-point, and gives each image's distance of the guest from its start in Å, and its energy in eV. Of the other bands, an unfinished one was usually stopped as too high, so its top is no saddle, and one to no well ends under 0.05 eV below its top. band's_warnings are the program's own codes. estimated_change_at_a_relaxed_volume_eV comes from the pressures and the bulk modulus, and isn't included in any value.", "lab_check": "This sort of host hasn't been checked. In metallic glasses, changes between guests in the main method's mean activation over the host's own atom missed those in measured activation energies of diffusion by 105% of their size.", "known_errors": "Sites differ, and one guest's barriers in one host scatter by a median 60% of their mean. A missed path leaves a barrier too high. Twice as many bowed paths from another seed moved 48 barriers by a mean of 0.000 eV (0.0% of their mean size). Going from the one k-point to the mesh moved 1309 barriers of voids and vacancies by a mean of 0.05 eV (5% of their mean size), and a 3×3×3 mesh then moved 16 voids' barriers by a mean of 0.02 eV (1% of their mean size). VASP's r²SCAN, on the same structures, differed from 23 barriers by a mean of 0.005 eV (0.5% of their mean size). The test of a top's order left 13 voids' barriers unchanged, 12 of them in metallic glasses. Three more, in trial cells of nitrides, gave no comparison, as the repeat found a lower start. No larger cell was tried.", "the_host": {"cells": "3 periodic cells with no surface, chosen from four or five for a low energy and no strong Bragg peak, though so small a cell can be partly ordered or demixed. Learned potentials quenched them from the melt (NEP89, under 1 GPa, at about 100 K/ps; PET-MAD-S 1.6 at about 800 K/ps), with springs to keep hot anions from pairing. The learned PET-MAD-S 1.6 annealed each briefly and kept whichever of 380 or more local disturbances, swaps of unlike atoms among them, lowered it, and r²SCAN relaxed it to about zero stress. Such a glass can still settle further, and a deposited film can be more porous, less pure or crystalline.", "atoms_in_a_cell": {"C": 20, "N": 50, "Ti": 50}, "in_r²SCAN_without_spin": {"density_g_cm3": 4.28, "one_cell's_rough_bulk_modulus_GPa": 150, "states_at_the_Fermi_level_per_eV_and_atom": 0.25, "mean_Bader_charges_e": {"C": -0.75, "N": -1.59, "Ti": 1.89}}}, "over_the_hops": {"on_Ti_sites": {"substitution_energy_eV": {"count": 4, "mean": {"r²SCAN": 4.86, "PBEsol": 4.91, "RPBE": 4.51}, "r²SCAN's_range": [4.17, 5.54], "r²SCAN's_standard_error": 0.29, "methods'_agreement_beyond_0.05_eV": {"on_each_member's_sign": {"agree": 4, "disagree": 0}, "on_each_pair's_order": {"agree": 6, "disagree": 0}}}, "binding_to_the_vacancy_eV": {"count": 1, "mean": {"r²SCAN": 0.95, "PBEsol": 0.95, "RPBE": 0.93}, "methods'_agreement_beyond_0.05_eV": {"on_each_member's_sign": {"agree": 1, "disagree": 0}}}, "barrier_eV": {"count": 1, "mean": {"r²SCAN": 0.45, "PBEsol": 0.28, "RPBE": 0.34}, "methods'_agreement_beyond_0.05_eV": {"on_each_member's_sign": {"agree": 1, "disagree": 0}}}, "activation_over_the_host's_own_atom_eV": null}}, "hops": [{"hop": 1, "cell": 1, "between_sites_of": "Ti", "left_the_site": "With no vacancy beside it, the guest slid 2.1 Å off the site.", "no_binding": "The guest's places with and without the vacancy are 2.1 Å apart, so the difference between two sites would count as binding.", "barrier_eV": {"r²SCAN": 0.45, "PBEsol": 0.28, "RPBE": 0.34}, "end_over_start_eV": {"PBEsol": 0.25, "RPBE": 0.33}, "substitution_energy_eV": {"r²SCAN": 5.07, "PBEsol": 5.27, "RPBE": 4.68}, "barrier_of_the_host's_own_atom_eV": {"r²SCAN": 1.7, "PBEsol": 1.65, "RPBE": 1.57}, "vacancy's_formation_energy_with_no_guest_eV": {"r²SCAN": 4.59, "PBEsol": 5.22, "RPBE": 3.99}, "log10_of_the_hop's_rate_per_s": {"100 °C": {"r²SCAN": 6.9, "PBEsol": 9.1, "RPBE": 8.3, "spread": 2.2}, "400 °C": {"r²SCAN": 9.8, "PBEsol": 11.1, "RPBE": 10.6, "spread": 1.3}}, "in_r²SCAN": {"with_no_vacancy": {"distance_from_the_site_Å": 2.1, "neighbours": {"C": {"count": 1, "shortest_Å": 2.37, "mean_Å": 2.37}, "N": {"count": 3, "shortest_Å": 2.26, "mean_Å": 2.29}, "Ti": {"count": 5, "shortest_Å": 2.79, "mean_Å": 2.89}}, "charge_e": 0.48, "volume_Å³": 15.9, "moment_μB": 0.0}, "at_the_start": {"neighbours": {"C": {"count": 1, "shortest_Å": 2.15, "mean_Å": 2.15}, "N": {"count": 3, "shortest_Å": 2.16, "mean_Å": 2.27}, "Ti": {"count": 5, "shortest_Å": 2.79, "mean_Å": 2.95}}, "charge_e": 0.55, "volume_Å³": 16.6, "moment_μB": 0.0, "atoms_near": "C 0.59 -1.42 1.51; N -0.95 1.44 1.31; N 2.20 0.68 0.07; N -1.70 0.75 -1.43; N -0.60 -2.16 -1.53; Ti 2.52 -0.99 0.68; Ti -0.68 -0.31 -2.71; Ti 0.20 -2.82 0.12; N 0.97 0.54 -2.68; Ti -2.33 1.75 0.01; Ti -1.20 -1.87 2.54; Ti 2.55 2.38 0.40; N -2.86 -0.66 2.03; N 1.23 3.21 -1.04"}, "at_the_top": {"neighbours": {"C": {"count": 1, "shortest_Å": 2.06, "mean_Å": 2.06}, "N": {"count": 2, "shortest_Å": 2.03, "mean_Å": 2.09}, "Ti": {"count": 5, "shortest_Å": 2.64, "mean_Å": 2.92}}, "charge_e": 0.5, "volume_Å³": 17.4, "moment_μB": 0.0, "atoms_near": "N -1.82 0.89 -0.02; C -0.03 -2.06 0.15; N 1.77 0.08 -1.22; N 0.86 2.32 0.84; Ti 1.92 -1.68 -0.69; Ti 1.92 1.85 -0.94; Ti -1.09 2.65 0.21; Ti -2.24 0.58 1.79; C -0.68 0.14 3.00; N 2.56 -1.45 1.28; Ti -1.85 -2.46 1.22; Ti 1.06 -2.86 1.74; Ti -3.05 1.19 -1.39; N 0.56 2.63 -2.34"}, "moving_most_across_the_top": "the guest", "at_the_end": {"neighbours": {"C": {"count": 2, "shortest_Å": 2.12, "mean_Å": 2.36}, "N": {"count": 3, "shortest_Å": 2.16, "mean_Å": 2.28}, "Ti": {"count": 7, "shortest_Å": 2.71, "mean_Å": 3.03}}, "charge_e": 0.54, "volume_Å³": 15.7, "moment_μB": 0.0}, "jump_Å": 2.18, "neighbours_left_behind": 4, "other_atoms_that_moved_over_1_Å": [], "band": [[0.0, 0.0], [0.3, 0.06], [0.7, 0.22], [1.1, 0.38], [1.6, 0.45], [1.9, 0.42], [2.2, 0.38]], "moved_with_spin": false, "rise_in_the_cell's_pressure_from_start_to_top_GPa": 0.07, "estimated_change_at_a_relaxed_volume_eV": {"barrier": -0.01}}}, {"hop": 2, "cell": 2, "between_sites_of": "Ti", "no_barrier": "From both sites the guest relaxed to within 1 Å of one place, so it makes no hop between them.", "no_binding": "The guest's places with and without the vacancy are 1.0 Å apart, so the difference between two sites might count as binding.", "doubts": ["At the start, the guest lies over 1 Å from its place in the hop of the host's own atom."], "substitution_energy_eV": {"r²SCAN": 5.54, "PBEsol": 5.54, "RPBE": 5.13}, "barrier_of_the_host's_own_atom_eV": {"PBEsol": 1.84, "RPBE": 1.67}, "vacancy's_formation_energy_with_no_guest_eV": {"r²SCAN": 3.32, "PBEsol": 3.8, "RPBE": 2.87}, "in_r²SCAN": {"with_no_vacancy": {"distance_from_the_site_Å": 0.2, "neighbours": {"C": {"count": 1, "shortest_Å": 2.27, "mean_Å": 2.27}, "N": {"count": 4, "shortest_Å": 2.21, "mean_Å": 2.27}, "Ti": {"count": 7, "shortest_Å": 2.79, "mean_Å": 3.08}}, "charge_e": 0.58, "volume_Å³": 14.6, "moment_μB": 0.0, "cell's_moment_μB": 0.5}, "at_the_start": {"neighbours": {"C": {"count": 1, "shortest_Å": 2.5, "mean_Å": 2.5}, "N": {"count": 3, "shortest_Å": 2.26, "mean_Å": 2.31}, "Ti": {"count": 9, "shortest_Å": 2.92, "mean_Å": 3.12}}, "charge_e": 0.51, "volume_Å³": 16.5, "moment_μB": 0.0}}}, {"hop": 3, "cell": 2, "between_sites_of": "Ti", "no_barrier": "From both sites the guest relaxed to within 1 Å of one place, so it makes no hop between them.", "doubts": ["At the start, the guest lies over 1 Å from its place in the hop of the host's own atom."], "substitution_energy_eV": {"r²SCAN": 4.66, "PBEsol": 4.81, "RPBE": 4.35}, "binding_to_the_vacancy_eV": {"r²SCAN": 0.95, "PBEsol": 0.95, "RPBE": 0.93}, "barrier_of_the_host's_own_atom_eV": {"r²SCAN": 0.81, "PBEsol": 0.87, "RPBE": 0.83}, "vacancy's_formation_energy_with_no_guest_eV": {"r²SCAN": 4.2, "PBEsol": 4.57, "RPBE": 3.5}, "in_r²SCAN": {"with_no_vacancy": {"distance_from_the_site_Å": 0.6, "neighbours": {"C": {"count": 1, "shortest_Å": 2.19, "mean_Å": 2.19}, "N": {"count": 3, "shortest_Å": 2.19, "mean_Å": 2.4}, "Ti": {"count": 9, "shortest_Å": 2.64, "mean_Å": 2.95}}, "charge_e": 0.22, "volume_Å³": 15.5, "moment_μB": 0.0}, "at_the_start": {"neighbours": {"C": {"count": 1, "shortest_Å": 2.16, "mean_Å": 2.16}, "N": {"count": 2, "shortest_Å": 2.25, "mean_Å": 2.27}, "Ti": {"count": 7, "shortest_Å": 2.73, "mean_Å": 3.03}}, "charge_e": 0.23, "volume_Å³": 18.1, "moment_μB": 0.0, "atoms_near": "C 1.28 -1.35 -1.10; N 0.22 1.34 1.79; N -2.10 0.93 -0.11; N 0.25 -1.68 2.05; Ti 0.95 0.04 -2.56; N 1.90 -2.08 -0.31; Ti -0.77 -0.09 2.77; Ti -1.98 0.54 -2.05; Ti -1.33 2.31 1.21; Ti 0.02 -3.07 0.54; N -1.86 -2.33 1.11; N -0.27 1.79 -2.67; Ti 2.03 2.03 1.56; N -2.52 -1.47 -1.52; Ti 0.99 2.82 -1.62; C -2.31 -1.49 2.08; N 3.31 0.92 0.54; Ti -3.31 0.20 1.15; N 2.36 1.45 -2.24"}}}, {"hop": 4, "cell": 3, "between_sites_of": "Ti", "no_barrier": "From both sites the guest relaxed to within 1 Å of one place, so it makes no hop between them.", "left_the_site": "With no vacancy beside it, the guest slid 2.2 Å off the site.", "no_binding": "The guest's places with and without the vacancy are 4.2 Å apart, so the difference between two sites would count as binding.", "doubts": ["At the start, the guest lies over 1 Å from its place in the hop of the host's own atom."], "substitution_energy_eV": {"r²SCAN": 4.17, "PBEsol": 4.04, "RPBE": 3.9}, "barrier_of_the_host's_own_atom_eV": {"r²SCAN": 1.29, "PBEsol": 1.15, "RPBE": 1.25}, "vacancy's_formation_energy_with_no_guest_eV": {"r²SCAN": 3.02, "PBEsol": 3.43, "RPBE": 2.49}, "in_r²SCAN": {"with_no_vacancy": {"distance_from_the_site_Å": 2.2, "neighbours": {"C": {"count": 2, "shortest_Å": 2.12, "mean_Å": 2.19}, "N": {"count": 1, "shortest_Å": 2.24, "mean_Å": 2.24}, "Ti": {"count": 8, "shortest_Å": 2.78, "mean_Å": 3.04}}, "charge_e": 0.33, "volume_Å³": 16.3, "moment_μB": 0.0}, "at_the_start": {"neighbours": {"C": {"count": 1, "shortest_Å": 2.49, "mean_Å": 2.49}, "N": {"count": 4, "shortest_Å": 2.06, "mean_Å": 2.33}, "Ti": {"count": 8, "shortest_Å": 2.89, "mean_Å": 3.09}}, "charge_e": 0.49, "volume_Å³": 17.0, "moment_μB": 0.0, "atoms_near": "N -0.11 1.68 1.19; N 1.00 -1.98 0.01; N -0.63 -0.83 -2.27; C -1.94 -1.54 0.32; N 1.07 1.62 -1.63; N 0.68 -0.90 2.63; Ti -0.30 -2.63 -1.15; Ti 0.66 2.91 -0.12; Ti 2.24 -1.43 1.43; Ti 1.33 -0.02 -2.73; Ti -2.52 -0.81 -1.50; Ti -0.23 -2.62 1.71; C -2.08 -1.87 1.64; Ti 2.99 1.27 -0.65; Ti -1.91 2.24 1.54; N 2.35 2.38 1.04; C 0.04 -1.65 -3.11; N -2.93 0.70 1.86"}}}], "run_times": ["r²SCAN relaxations and elastic bands in our DFT code, for a hop into a vacancy, 8 runs (119 atoms): 15 to 48 s each on one H200.", "searches for lower electronic states, and single points in r²SCAN, PBEsol and RPBE, in our DFT code, 15 runs (119 to 120 atoms): 26 to 98 s each on one H200.", "a search for paths on the learned potential PET-MAD-S 1.6, 4 runs (119 atoms): 68 to 552 s each on 4 vCPUs (AMD EPYC).", "r²SCAN relaxations in our DFT code, of a guest on the host's site, 4 runs (120 atoms): 201 to 440 s each on 8 vCPUs (AMD EPYC).", "r²SCAN relaxation of an element's crystal in our DFT code, 2 runs (1 to 2 atoms): 8 to 12 s each on 8 vCPUs (AMD EPYC).", "PBEsol relaxation of an element's crystal in our DFT code, 2 runs (1 to 2 atoms): 6 to 8 s each on 8 vCPUs (AMD EPYC).", "RPBE relaxation of an element's crystal in our DFT code, 2 runs (1 to 2 atoms): 7 to 8 s each on 8 vCPUs (AMD EPYC)."]}